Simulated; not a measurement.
{"material": "TiGe₂ on β-Ga₂O₃(100)", "family": "contacts to zinc oxide and gallium oxide", "design": {"semiconductor": "beta-Ga2O3", "face": "(100)", "contact": "TiGe2"}, "name": "TiGe₂ on β-Ga₂O₃(100)", "semiconductor": "beta-Ga2O3", "semiconductor_face": "(100)", "contact": "TiGe2", "contact_structure": "C54", "contact_space_group": "Fddd", "spin": "none, so any magnetic order is left out", "terminating_element": null, "segregated_element": null, "method": "Periodic cells of alternating semiconductor and contact, each with two interfaces and its own orientation of the contact, which takes the strain. The learned potential PET-MAD chose each cell's endings and arrangement. The DFT code then relaxed all but the semiconductor's middle in r²SCAN (PAW, 480 eV). A barrier joins r²SCAN's Fermi level to the bulk's HSE06 band edges through the electrostatic potential in that middle. It and the interface energy are means of the cell's two interfaces. The interface energy is against the bulk semiconductor and the strained contact, whose strain energy is the learned potential's, at the chemical potentials given, which are in the middle of any range that is left free, and against the pure element for any added atoms. That with no reservoir has each cell at the potentials that favour it least, of those that the two crystals allow. A relaxation has settled once its forces are under 0.12 eV/Å and the next step promises under 0.03 eV, or once they are under 0.35 eV/Å and two steps have gained under 0.03 eV.", "check_against_measurements": {"summary": "This method failed its comparison with measurements on such contacts. Against published electron barriers of 28 contacts on ZnO and β-Ga₂O₃, it was 0.57 eV off (root mean square), and 0.28 eV too low on average. The difference between two contacts was 0.75 eV off, which is worse than the 0.25 eV of predicting none, as it makes barriers vary with the metal far more than measured ones do. Compounds and interface energies are unchecked. That comparison came before the search was made to favour stoichiometric faces, and a rerun of most of its cases was still worse than predicting none. The calculated gaps of ZnO and β-Ga₂O₃ are only 2.50 and 4.19 eV, against a measured 3.35 (as quoted in Allen's thesis, University of Canterbury, 2008) and 4.88 (as quoted by Mock et al., Physical Review B 96, 245205, 2017), so hole barriers are probably too low. So these values are this method's, and aren't known to be a real contact's.", "properties": {}}, "notes": ["every interface is clean and at 0 K; the search lets the outer 3 to 4 Å of each crystal mix, which for a reactive metal can take up most or all of the contact, as that may be only 11 Å thick", "the search is short and can miss the lowest arrangement, and the barriers have no image lowering or band bending", "the k-mesh is shifted to leave out the zone's centre, so states at a band's very edge aren't sampled; a negative barrier means that the Fermi level lies in the band, and its size is rough", "in choosing the cells, any more or less O than a stoichiometric face has was priced at whichever end of the semiconductor's range of chemical potentials favours it least"], "caution": "Some of these results are doubtful; see the notes after them.", "electron_barrier_eV": 0.39, "hole_barrier_eV": 3.8, "hse06_band_gap_eV": 4.19, "interface_energy_J_per_m2": -1.41, "interface_energy_with_no_reservoir_J_per_m2": 0.64, "values_are": "means over the cells", "cells_without_a_result": 0, "barrier_standard_error_eV": 0.27, "barrier_standard_error_is": "from the 0.27 eV by which such a contact's cells usually scatter", "chemical_potentials_against_the_elements_eV": {"Ga": -2.61, "O": -1.74, "Ti": -0.6, "Ge": -0.3}, "cells": [{"contact_face": "(100)", "contact_strains_percent": [-0.9, -5.5], "area_angstrom2": 35.3, "formula": "Ga34Ge19O55Ti13", "electron_barrier_eV": 0.39, "hole_barrier_eV": 3.8, "interface_energy_J_per_m2": -1.41, "rough_electron_barriers_at_the_semiconductors_upper_and_lower_faces_from_the_field_in_its_middle_eV": [0.5, 0.28], "k_mesh": [6, 4, 1], "largest_force_eV_per_angstrom": 0.126, "relaxation_settled": true, "thickest_mixed_layer_angstrom": 1.3, "contact_atoms": 32, "contact_atoms_over_3.6_angstrom_from_the_semiconductors": 19, "structure_from_the_learned_potential": {"lattice_angstrom": [[0.0, 5.808, 0.0], [-6.077, 0.0, 0.0], [1.662, 0.645, 41.981]], "species": ["Ti", "Ge", "Ge", "Ti", "Ge", "Ge", "Ge", "O", "Ti", "Ga", "Ti", "Ti", "O", "O", "O", "O", "O", "O", "O", "Ga", "Ga", "Ga", "Ga", "O", "O", "O", "O", "Ga", "Ga", "Ga", "Ga", "O", "O", "O", "O", "O", "O", "O", "O", "Ga", "Ga", "Ga", "Ga", "O", "O", "O", "O", "Ga", "Ga", "Ga", "Ga", "O", "O", "O", "O", "O", "O", "O", "O", "Ga", "Ga", "Ga", "Ga", "O", "O", "O", "O", "Ga", "Ga", "Ga", "Ga", "O", "O", "O", "O", "O", "O", "O", "O", "Ga", "Ga", "Ga", "Ga", "O", "O", "O", "O", "Ga", "Ga", "Ga", "Ga", "O", "O", "O", "O", "O", "O", "Ti", "O", "Ti", "Ga", "Ge", "Ge", "Ge", "Ge", "Ti", "Ge", "Ge", "Ti", "Ge", "Ge", "Ti", "Ti", "Ge", "Ge", "Ge", "Ge", "Ti", "Ti", "Ge", "Ge"], "cartesian_positions_angstrom": [[-1.098, 2.116, -17.782], [-5.274, 3.937, -17.684], [-3.094, 0.42, -17.578], [-1.118, 5.151, -16.342], [-5.124, 1.532, -16.154], [-3.979, 4.671, -15.68], [-1.972, 2.802, -15.49], [-1.089, 5.781, -14.535], [-4.604, 2.906, -13.827], [-4.74, 0.106, -13.448], [-1.608, 4.393, -13.271], [-1.554, 1.396, -13.241], [-0.199, 2.967, -12.911], [-2.985, 2.913, -12.795], [-2.819, 0.036, -12.76], [-1.465, 1.612, -11.081], [-1.487, 4.245, -11.068], [-4.576, 1.645, -10.937], [-4.576, 4.23, -10.925], [-3.097, 2.933, -10.797], [-6.046, 2.937, -10.788], [-1.518, 0.029, -10.062], [-4.558, 0.035, -10.014], [-3.015, 0.056, -9.022], [-0.021, 0.051, -9.009], [-3.012, 2.904, -8.902], [-0.022, 2.907, -8.884], [-4.554, 2.929, -7.862], [-1.519, 2.934, -7.813], [-3.036, 5.754, -7.045], [-0.001, 5.75, -7.046], [-4.553, 4.548, -7.022], [-1.521, 4.547, -6.971], [-4.553, 1.343, -6.906], [-1.522, 1.339, -6.882], [-3.044, 0.153, -5.066], [0.007, 0.152, -5.07], [-3.038, 2.77, -4.931], [0.0, 2.77, -4.931], [-1.519, 1.561, -4.864], [-4.557, 1.561, -4.864], [-3.038, 4.38, -4.054], [0.0, 4.38, -4.054], [-1.519, 4.423, -3.02], [-4.557, 4.423, -3.02], [-1.519, 1.426, -2.931], [-4.557, 1.426, -2.931], [0.0, 1.469, -1.897], [-3.038, 1.469, -1.897], [-1.519, 4.288, -1.087], [-4.557, 4.288, -1.087], [0.0, 3.079, -1.02], [-3.038, 3.079, -1.02], [0.0, 5.69, -0.913], [-3.038, 5.69, -0.913], [-1.519, 4.504, 0.913], [-4.557, 4.504, 0.913], [-1.519, 1.308, 1.02], [-4.557, 1.308, 1.02], [0.0, 0.099, 1.087], [-3.038, 0.099, 1.087], [-1.519, 2.918, 1.897], [-4.557, 2.918, 1.897], [0.0, 2.961, 2.931], [-3.038, 2.961, 2.931], [0.0, 5.772, 3.02], [-3.038, 5.772, 3.02], [-4.557, 0.006, 4.054], [-1.519, 0.006, 4.054], [0.0, 2.826, 4.864], [-3.038, 2.826, 4.864], [-4.557, 1.616, 4.931], [-1.519, 1.616, 4.931], [-4.56, 4.233, 5.069], [-1.516, 4.234, 5.068], [-3.034, 3.048, 6.897], [-0.004, 3.047, 6.916], [-3.038, 5.667, 6.98], [-0.002, 5.649, 7.013], [-4.551, 4.454, 7.03], [-1.529, 4.452, 7.034], [-3.031, 1.463, 7.85], [-0.004, 1.455, 7.858], [-4.552, 1.459, 8.909], [-1.521, 1.458, 8.932], [-4.531, 4.344, 8.993], [-1.552, 4.375, 9.009], [-6.075, 4.319, 9.944], [-3.05, 4.423, 10.072], [-4.532, 1.612, 10.806], [-1.545, 1.591, 10.844], [-0.004, 2.755, 10.935], [-3.033, 2.81, 10.978], [-6.031, 0.063, 11.003], [-3.075, 0.195, 11.083], [-1.442, 1.129, 12.799], [-4.662, 1.443, 12.922], [-5.963, 5.735, 12.958], [-4.422, 4.601, 13.083], [-3.002, 0.241, 13.292], [-4.918, 3.009, 14.044], [-1.458, 4.158, 14.303], [-2.498, 2.173, 15.362], [-5.884, 0.059, 15.743], [-4.582, 3.654, 16.468], [-2.598, 5.651, 16.541], [-0.697, 4.503, 17.771], [-4.564, 0.955, 17.804], [-2.646, 2.778, 17.945], [-3.661, 4.73, 19.105], [-1.385, 0.883, 18.935], [-5.579, 2.804, 19.178], [-5.629, 5.659, 20.371], [-3.555, 1.765, 20.373], [-1.553, 3.768, 20.425], [-0.541, 1.731, 21.723], [-4.633, 3.761, 21.728], [-2.554, 5.675, 21.753], [-2.604, 2.713, 22.888], [-0.71, 4.648, 23.169], [-4.501, 0.812, 23.032]]}, "structure_relaxed_in_r2scan": {"lattice_angstrom": [[0.0, 5.808, 0.0], [-6.077, 0.0, 0.0], [2.304, 0.53, 41.821]], "species": ["Ti", "Ge", "Ge", "Ti", "Ge", "Ge", "Ge", "O", "Ti", "Ga", "Ti", "Ti", "O", "O", "O", "O", "O", "O", "O", "Ga", "Ga", "Ga", "Ga", "O", "O", "O", "O", "Ga", "Ga", "Ga", "Ga", "O", "O", "O", "O", "O", "O", "O", "O", "Ga", "Ga", "Ga", "Ga", "O", "O", "O", "O", "Ga", "Ga", "Ga", "Ga", "O", "O", "O", "O", "O", "O", "O", "O", "Ga", "Ga", "Ga", "Ga", "O", "O", "O", "O", "Ga", "Ga", "Ga", "Ga", "O", "O", "O", "O", "O", "O", "O", "O", "Ga", "Ga", "Ga", "Ga", "O", "O", "O", "O", "Ga", "Ga", "Ga", "Ga", "O", "O", "O", "O", "O", "O", "Ti", "O", "Ti", "Ga", "Ge", "Ge", "Ge", "Ge", "Ti", "Ge", "Ge", "Ti", "Ge", "Ge", "Ti", "Ti", "Ge", "Ge", "Ge", "Ge", "Ti", "Ti", "Ge", "Ge"], "cartesian_positions_angstrom": [[-1.362, 2.198, -17.804], [-5.528, 4.033, -17.696], [-3.332, 0.464, -17.62], [-1.37, 5.219, -16.346], [-5.32, 1.704, -16.102], [-4.282, 4.838, -15.708], [-2.24, 2.838, -15.49], [-1.144, 5.78, -14.52], [-4.585, 2.925, -13.809], [-4.707, 0.206, -13.391], [-1.612, 4.412, -13.256], [-1.636, 1.458, -13.263], [-0.228, 2.966, -12.936], [-2.978, 2.934, -12.73], [-2.826, 0.028, -12.717], [-1.465, 1.628, -11.044], [-1.475, 4.24, -11.011], [-4.576, 1.658, -10.879], [-4.578, 4.214, -10.864], [-3.086, 2.942, -10.773], [-6.051, 2.938, -10.783], [-1.515, 0.039, -10.057], [-4.563, 0.035, -10.005], [-3.014, 0.054, -8.996], [-0.024, 0.055, -8.978], [-3.009, 2.909, -8.862], [-0.021, 2.91, -8.852], [-4.556, 2.934, -7.856], [-1.515, 2.939, -7.798], [-3.037, 5.753, -7.046], [-0.002, 5.748, -7.043], [-4.554, 4.547, -6.982], [-1.524, 4.547, -6.931], [-4.554, 1.343, -6.88], [-1.522, 1.338, -6.855], [-3.046, 0.161, -5.038], [0.004, 0.161, -5.04], [-3.038, 2.77, -4.931], [0.0, 2.77, -4.931], [-1.519, 1.561, -4.864], [-4.557, 1.561, -4.864], [-3.038, 4.38, -4.054], [0.0, 4.38, -4.054], [-1.519, 4.423, -3.02], [-4.557, 4.423, -3.02], [-1.519, 1.426, -2.931], [-4.557, 1.426, -2.931], [0.0, 1.469, -1.897], [-3.038, 1.469, -1.897], [-1.519, 4.288, -1.087], [-4.557, 4.288, -1.087], [0.0, 3.079, -1.02], [-3.038, 3.079, -1.02], [0.0, 5.69, -0.913], [-3.038, 5.69, -0.913], [-1.519, 4.504, 0.913], [-4.557, 4.504, 0.913], [-1.519, 1.308, 1.02], [-4.557, 1.308, 1.02], [0.0, 0.099, 1.087], [-3.038, 0.099, 1.087], [-1.519, 2.918, 1.897], [-4.557, 2.918, 1.897], [0.0, 2.961, 2.931], [-3.038, 2.961, 2.931], [0.0, 5.772, 3.02], [-3.038, 5.772, 3.02], [-4.557, 0.006, 4.054], [-1.519, 0.006, 4.054], [0.0, 2.826, 4.864], [-3.038, 2.826, 4.864], [-4.557, 1.616, 4.931], [-1.519, 1.616, 4.931], [-4.555, 4.223, 5.033], [-1.516, 4.224, 5.034], [-3.037, 3.057, 6.868], [-0.003, 3.056, 6.874], [-3.038, 5.672, 6.925], [0.001, 5.662, 6.94], [-4.553, 4.462, 7.027], [-1.525, 4.464, 7.031], [-3.035, 1.459, 7.836], [-0.002, 1.455, 7.835], [-4.557, 1.463, 8.866], [-1.519, 1.453, 8.875], [-4.546, 4.352, 8.96], [-1.548, 4.377, 8.97], [-6.081, 4.35, 9.961], [-3.051, 4.377, 10.042], [-4.564, 1.583, 10.796], [-1.521, 1.551, 10.815], [-0.021, 2.758, 10.875], [-3.03, 2.755, 10.893], [-6.044, 0.111, 10.957], [-3.058, 0.166, 11.015], [-1.462, 1.104, 12.759], [-4.658, 1.443, 12.807], [-6.042, 5.735, 13.047], [-4.477, 4.584, 12.92], [-3.061, 0.172, 13.169], [-5.045, 3.034, 13.918], [-1.518, 4.01, 14.049], [-2.487, 2.104, 15.162], [-5.329, 0.096, 15.661], [-4.283, 3.623, 16.32], [-2.261, 5.66, 16.393], [-0.35, 4.464, 17.563], [-4.233, 0.941, 17.688], [-2.316, 2.725, 17.751], [-3.262, 4.743, 18.872], [-1.036, 0.848, 18.776], [-5.173, 2.827, 19.038], [-5.267, 5.623, 20.192], [-3.161, 1.751, 20.205], [-1.191, 3.727, 20.271], [-0.137, 1.732, 21.527], [-4.23, 3.747, 21.576], [-2.144, 5.671, 21.603], [-2.207, 2.689, 22.704], [-0.276, 4.633, 22.96], [-4.117, 0.775, 22.909]]}}], "notes_on_the_results": {"notes": ["in cell 1 one or more of the contact's atoms have at least four O neighbours, as in their oxide, which the mixed layer's thickness can miss; the barrier is that of this reacted interface", "in cell 1 the two interfaces together hold much more O than the semiconductor's formula gives, as the search could add and remove atoms; a real contact with less O to draw on could have another barrier", "at electron barriers under 0.31 eV the Fermi level is inside r²SCAN's own conduction band, whose electrons may hold the barrier up", "a negative interface energy may mean that the two crystals gain by reacting, or may come from where a free chemical potential was put in its range. The barrier is that of the arrangements found, and another search could give a different one", "the search could add or remove atoms at the chemical potentials given, as if from a reservoir, and the interface energy includes what that gained; had the two crystals been their only source, with pure elements left over, the same cells would give 0.64 J/m², or less if those elements reacted in turn", "the valence edge is the highest level on the k-mesh, without spin–orbit coupling, so the gap and the hole barrier may be a little over this method's converged values"]}, "run_times": ["structure search with the learned potential PET-MAD, 3 runs (121 to 226 atoms): 621 to 861 s each on 16 vCPUs (AMD EPYC).", "r²SCAN relaxation (121 atoms): 210 s on 16 vCPUs (AMD EPYC).", "r²SCAN single point (121 atoms): 508 s on 16 vCPUs (AMD EPYC)."]}